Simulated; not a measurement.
{"film": "phosphosilicate glass with one P to eight Si", "guest": "Pb", "method": "Plane-wave PAW DFT in our DFT code, at Γ, in fixed periodic cells with one added atom of the guest. Many starts were proposed by a learned potential, and r²SCAN found every structure here, with a cutoff of 330 eV, coarse grids and a held total spin. Energies are single points at those structures, with a free spin and the program's search for lower electronic states, in r²SCAN, r²SCAN+rVV10 and PBEsol at 570 eV, and in HSE06 and DD-PBE0 at 510 eV. (The cutoffs are smooth, and the program's warnings quote their upper ends, 10% higher.) Another method may prefer another site, spin or path than r²SCAN's. DD-PBE0 is PBE0 with 1/ε∞ of exact exchange, here 0.46. A full shell with a wide gap was tested for a magnetic state only in r²SCAN. There is no spin–orbit coupling, and no thermal or zero-point term. A cell's highest filled and lowest empty Kohn–Sham levels are given where they lie at the guest, shifted for its images, which can put them outside the gap.", "cells": "The film is modelled by 5 periodic cells, with no surface, which were chosen from 12 for a low energy and a wide gap. Each was built from chosen groups, with no dangling bond, by Wooten, Winer and Weaire's bond switching on our own rough springs, at a chosen 2.2 g/cm³, so its chemistry is assumed, and a deposited film has more defects. The learned potential PET-MAD-S 1.6 then relaxed each, with or without a brief anneal, and kept whichever of 50 or more local disturbances lowered it, and r²SCAN+rVV10 relaxed it to zero stress. This record uses 3 of them.", "check_against_measurements": "We found no measured energy of solution or charge level to check these against. Ten ions' bonds in silica, two silicate glasses and As₂Se₃ were a mean of 3.7% from those in X-ray absorption, and mostly too long, which missed our mark of 3%. The measured ions have compensating charges nearby, which these lack, and six are in a glass of another composition.", "known_errors": "Cells scatter by a median 0.14 eV, and in 10 trials another seed's first search moved the stablest energy by a mean of 0.15 eV (each about 6% of a typical one), and at worst by 0.65 eV. In cells four times as large, 9 energies at charge +1 moved by a mean of 0.02 eV (about 1%), 16 at +2 by 0.10 eV (2%), and 10 at higher charges by 0.25 eV (5%), and at worst by 0.53 eV. About a tenth of charged sites have a potential that is centred away from the guest, and can be further off. VASP's r²SCAN, at the same structures, differed from 21 energies of solution by a mean of 0.04 eV (1.5%). A search twice as hard found a site over 0.1 eV lower for 16 of 81 charges, and ended that much higher for 3. Real films have rarer and deeper sites, and other defects, than a few small cells do, and their density may differ.", "film_alone": {"atoms_in_a_cell": {"Si": 32, "P": 4, "O": 74}, "density_g_per_cm3": 2.31, "r²SCAN_permittivity_at_Γ_as_a_median_of_three_cells": {"static": 4.0, "optical": 2.19}, "gap_at_Γ_eV": {"r²SCAN": 6.0, "r²SCAN+rVV10": 5.88, "PBEsol": 5.3, "HSE06": 7.1, "DD-PBE0": 10.04}}, "definitions": "An energy of solution is that of moving one atom from its own crystal (fcc Pb, relaxed in each semilocal method on a dense mesh), or from the vacuum, to the lowest site found in a cell. Any electrons go to or from the middle of that method's gap. A real contact sets another Fermi level, and each eV higher adds the charge × 1 eV, so a negative energy needn't mean that the metal dissolves. A charge is the whole cell's, and needn't be the guest's oxidation state. Its images are corrected by Kumagai and Oba's scheme. Charges from 0 to +3 were tried. A learned potential relaxed over 100 starts in a cell, in its voids and its bonds, and at each charge r²SCAN relaxed the lowest few and some others. In cell 3 r²SCAN also started from low sites found there for Mg. The guest replaces no atom, so a slow reaction with the film could end lower. A charge has values only if r²SCAN leaves no loose electron, hole or spin in the film in at least half of the cells, though the film's own bonds may take up or give a pair of electrons. A level under 0 or over the gap lies in a band. Two of the film's atoms count as bonded up to 0.33 Å over their covalent radii's sum, unless both are Si, Ge, B or P and they share two or more N, O or C neighbours. A bond is listed as broken or made only if their distance also changes by over 0.5 Å, and a metal's contacts with metals, Si or Ge aren't listed.", "stablest_charge_at_mid-gap": {"r²SCAN": "0", "r²SCAN+rVV10": "0", "PBEsol": "0", "HSE06": "+2", "DD-PBE0": "+2"}, "its_mean_energy_of_solution_eV": {"from_its_crystal": {"r²SCAN": 1.34, "r²SCAN+rVV10": 1.19, "PBEsol": 1.51}, "from_the_free_atom": {"r²SCAN": -1.47, "r²SCAN+rVV10": -1.91, "PBEsol": -1.84, "HSE06": -1.33, "DD-PBE0": -1.89}}, "references'_moments_μB": {"the_free_atom": 2.0}, "mean_charge_levels_over_the_valence_edge_eV": {"r²SCAN": {"+2/+1": 2.71, "+1/0": 2.88}, "r²SCAN+rVV10": {"+2/+1": 2.71, "+1/0": 2.85}, "PBEsol": {"+2/0": 2.46}, "HSE06": {"+2/+1": 3.58, "+1/0": 3.84}, "DD-PBE0": {"+2/+1": 5.3, "+1/0": 5.88}}, "methods_agree_on": {"the_stablest_charge": false, "the_sign_from_its_crystal": true, "the_sign_from_the_free_atom": true}, "by_charge": {"0": {"mean_from_its_crystal_eV": {"r²SCAN": 1.34, "r²SCAN+rVV10": 1.19, "PBEsol": 1.51}, "mean_from_the_free_atom_eV": {"r²SCAN": -1.47, "r²SCAN+rVV10": -1.91, "PBEsol": -1.84, "HSE06": -1.02, "DD-PBE0": -0.75}, "r²SCAN_lowest_sites": {"cell 1": {"from_its_crystal_eV": 1.06, "the_same_in_VASP_6.6.1_eV": 1.05, "film's_bonds_changed": {"broken": {"P–O": 1}}, "neighbours_Å": "O 2.19, O 2.34", "guest's_Bader_charge_e": 1.48, "cell's_moment_μB": 0, "highest_filled_level": {"over_the_film's_valence_edge_eV": 1.15, "share_on_the_guest": 0.06}, "lowest_empty_level": {"over_the_film's_valence_edge_eV": 5.05, "share_on_the_guest": 0.54}, "atoms_within_3.6_Å_of_the_guest_xyz": "O 1.61 0.44 -1.41; O -1.14 1.12 -1.70; O -1.23 -1.25 -2.16; O 1.98 -1.53 1.21; O -0.48 2.63 0.83; O 1.51 -2.01 -1.60; O -2.96 -0.67 0.92; P -1.35 0.19 -2.87; P 2.49 -0.71 -1.97; O -1.94 1.21 2.47; Si -0.84 2.39 2.41"}, "cell 2": {"from_its_crystal_eV": 1.59, "film's_bonds_changed": {"broken": {"P–O": 1}}, "neighbours_Å": "O 2.12, O 2.23, O 2.60, O 2.70", "guest's_Bader_charge_e": 1.43, "cell's_moment_μB": 0, "highest_filled_level": {"over_the_film's_valence_edge_eV": 1.79, "share_on_the_guest": 0.03}, "lowest_empty_level": {"over_the_film's_valence_edge_eV": 5.61, "share_on_the_guest": 0.5}, "atoms_within_3.6_Å_of_the_guest_xyz": "O 1.16 1.77 -0.08; O 0.86 -0.21 -2.05; O -1.46 0.55 -2.08; O 2.46 -1.08 0.26; P -0.12 0.29 -3.13; O 0.83 -2.92 -0.98; Si 0.71 3.28 -0.09; Si 2.36 -2.49 -0.61; O 2.44 0.01 2.64"}, "cell 3": {"from_its_crystal_eV": 1.37, "film's_bonds_changed": {"broken": {"P–O": 1}}, "neighbours_Å": "O 2.19, O 2.26, O 2.44", "guest's_Bader_charge_e": 1.45, "cell's_moment_μB": 0, "highest_filled_level": {"over_the_film's_valence_edge_eV": 1.72, "share_on_the_guest": 0.05}, "lowest_empty_level": {"over_the_film's_valence_edge_eV": 5.58, "share_on_the_guest": 0.5}, "atoms_within_3.6_Å_of_the_guest_xyz": "O 0.06 0.59 -2.11; O -2.11 -0.79 0.12; O -0.40 -2.26 -0.84; O 2.10 -2.09 -0.49; O 1.51 2.45 -1.01; O 1.69 1.70 1.90; P -2.14 -2.17 -0.59; O -0.23 0.48 3.09; Si 0.86 1.90 -2.45; O -0.49 3.10 1.29; Si 0.92 -3.18 -0.75; Si 1.36 0.76 3.20"}}}, "+1": {"mean_from_its_crystal_eV": {"r²SCAN": 1.47, "r²SCAN+rVV10": 1.28, "PBEsol": 1.78}, "mean_from_the_free_atom_eV": {"r²SCAN": -1.35, "r²SCAN+rVV10": -1.82, "PBEsol": -1.56, "HSE06": -1.31, "DD-PBE0": -1.61}, "r²SCAN_lowest_sites": {"cell 1": {"from_its_crystal_eV": 1.57, "the_same_in_VASP_6.6.1_eV": 1.6, "charge_correction_in_that_eV": 0.41, "film's_bonds_changed": "none", "neighbours_Å": "O 2.35", "guest's_Bader_charge_e": 0.9, "cell's_moment_μB": 1.0, "guest's_Hirshfeld_moment_μB": 0.67, "highest_filled_level": {"over_the_film's_valence_edge_eV": 3.02, "share_on_the_guest": 0.6}, "lowest_empty_level": {"over_the_film's_valence_edge_eV": 4.31, "share_on_the_guest": 0.55}, "atoms_within_3.6_Å_of_the_guest_xyz": "O 0.63 2.24 -0.35; O 2.37 -1.30 0.65; O -1.18 -2.34 1.11; O -1.72 -2.04 -1.36; O 1.86 0.61 2.27; O -1.01 -0.03 -2.97; O -2.28 -0.43 2.49; P 0.53 3.07 -1.58; O -3.49 0.47 0.22; O 3.12 -0.33 -1.67; Si 3.04 -1.68 -0.79; Si 3.08 -0.33 1.77; Si -1.68 -3.16 -0.18"}, "cell 2": {"from_its_crystal_eV": 1.29, "charge_correction_in_that_eV": 0.4, "film's_bonds_changed": "none", "neighbours_Å": "O 2.37, O 2.68", "guest's_Bader_charge_e": 0.88, "cell's_moment_μB": 1.0, "guest's_Hirshfeld_moment_μB": 0.75, "highest_filled_level": {"over_the_film's_valence_edge_eV": 2.79, "share_on_the_guest": 0.69}, "lowest_empty_level": {"over_the_film's_valence_edge_eV": 4.23, "share_on_the_guest": 0.58}, "atoms_within_3.6_Å_of_the_guest_xyz": "O 1.54 -1.80 0.00; O 0.16 2.41 1.17; O -2.74 0.29 -0.69; O 2.38 1.28 1.18; O -1.44 2.07 -2.04; P 1.36 -3.08 0.72; O -0.07 -3.18 1.34; Si 1.75 2.77 1.14; O -2.22 1.72 2.16"}, "cell 3": {"from_its_crystal_eV": 1.54, "charge_correction_in_that_eV": 0.4, "film's_bonds_changed": "none", "neighbours_Å": "O 2.52, O 2.67", "guest's_Bader_charge_e": 0.89, "cell's_moment_μB": 1.0, "guest's_Hirshfeld_moment_μB": 0.73, "highest_filled_level": {"over_the_film's_valence_edge_eV": 3.15, "share_on_the_guest": 0.65}, "lowest_empty_level": {"over_the_film's_valence_edge_eV": 4.37, "share_on_the_guest": 0.53}, "atoms_within_3.6_Å_of_the_guest_xyz": "O -0.53 0.68 2.37; O 0.72 -0.18 -2.56; O -0.21 -2.69 0.63; O -1.58 2.39 -1.12; O 0.67 3.11 -0.19; O 2.27 1.76 1.43; O 0.49 -2.58 -1.98; O -2.56 -1.77 1.12; P 0.16 -1.46 -3.01; O 2.13 -0.56 2.76; Si 0.59 -3.44 -0.59"}}}, "+2": {"mean_from_its_crystal_eV": {"r²SCAN": 1.75, "r²SCAN+rVV10": 1.51, "PBEsol": 1.89}, "mean_from_the_free_atom_eV": {"r²SCAN": -1.06, "r²SCAN+rVV10": -1.59, "PBEsol": -1.46, "HSE06": -1.33, "DD-PBE0": -1.89}, "r²SCAN_lowest_sites": {"cell 1": {"from_its_crystal_eV": 1.86, "the_same_in_VASP_6.6.1_eV": 1.92, "charge_correction_in_that_eV": 1.6, "film's_bonds_changed": "none", "neighbours_Å": "O 2.27, O 2.59, O 2.64", "guest's_Bader_charge_e": 1.58, "cell's_moment_μB": 0, "lowest_empty_level": {"over_the_film's_valence_edge_eV": 2.53, "share_on_the_guest": 0.57}, "atoms_within_3.6_Å_of_the_guest_xyz": "O 0.68 1.97 -0.88; O 2.27 -1.23 0.14; O 1.83 0.57 1.81; O -1.08 -2.49 0.74; O -2.08 -0.50 1.95; O -1.49 -2.02 -1.71; O -2.11 1.99 1.52; Si 3.07 -0.39 1.32; Si -1.56 -2.04 2.24; O -0.80 -0.05 -3.32; Si -3.07 0.67 1.39; O -3.45 0.39 -0.17; O 0.04 1.96 3.00"}, "cell 2": {"from_its_crystal_eV": 1.81, "charge_correction_in_that_eV": 1.55, "film's_bonds_changed": "none", "neighbours_Å": "O 2.33, O 2.55, O 2.69", "guest's_Bader_charge_e": 1.58, "cell's_moment_μB": 0, "lowest_empty_level": {"over_the_film's_valence_edge_eV": 3.16, "share_on_the_guest": 0.55}, "atoms_within_3.6_Å_of_the_guest_xyz": "O 0.93 -2.12 -0.23; O -0.27 -0.44 -2.49; O -2.20 -1.12 1.07; O 2.11 1.65 -0.79; O 0.57 0.30 2.73; O 3.07 -0.08 0.77; O -1.44 2.92 -0.13; O -0.37 -2.10 2.59; O 0.01 2.72 2.00; O -2.66 0.47 -2.20; O -3.10 1.33 0.94; Si 0.87 -1.26 3.16; Si -1.72 -2.51 1.86; Si 0.88 -1.40 -3.17"}, "cell 3": {"from_its_crystal_eV": 1.58, "charge_correction_in_that_eV": 1.38, "film's_bonds_changed": {"broken": {"Si–O": 1}, "made": {"Si–O": 1}}, "neighbours_Å": "O 2.12, O 2.44", "guest's_Bader_charge_e": 1.54, "cell's_moment_μB": 0, "lowest_empty_level": {"over_the_film's_valence_edge_eV": 3.6, "share_on_the_guest": 0.57}, "atoms_within_3.6_Å_of_the_guest_xyz": "O -1.03 -0.40 -1.81; O -1.26 0.22 2.08; O 0.80 -2.66 0.49; O 1.62 2.01 -1.46; O -1.82 -2.49 0.49; O 3.13 0.03 -0.60; O -0.61 3.19 1.03; P -1.35 -0.69 3.25"}}}}, "charges_with_no_value": {"+3": "In r²SCAN a hole lies in the film, or in a new bond between its anions, in most or all of the cells."}, "doubts": ["Some of these results are doubtful; see the notes after them."], "notes_on_the_results": {"doubts": ["No lower charge than the stablest was tried."]}, "run_times": ["relaxations with a learned potential, and not DFT, 24 runs (111 atoms): 3 to 23 s each on one shared H100.", "relaxations at each charge, in r²SCAN at the searches' cutoff, in our DFT code, 3 runs (111 atoms): 84 to 106 s each on one H100.", "relaxations at each charge, in r²SCAN at the searches' cutoff, in our DFT code, 6 runs (111 atoms): 112 to 883 s each on 4 vCPUs (AMD EPYC 9755).", "single points in r²SCAN, then r²SCAN+rVV10, then PBEsol, with the search for lower states, in our DFT code, 12 runs (110 to 111 atoms): 50 to 305 s each on 8 vCPUs (AMD EPYC, AMD EPYC 9755).", "single points in HSE06, then DD-PBE0, with the search for lower states, in our DFT code, 3 runs (110 atoms): 14 to 17 s each on one H200.", "relaxations of the film with the guest taken out, in r²SCAN at the searches' cutoff, in our DFT code, 3 runs (110 atoms): 269 to 472 s each on 4 vCPUs (AMD EPYC 9755).", "single points in r²SCAN, with the search for lower states, in our DFT code, 2 runs (110 atoms): 57 to 68 s each on 8 vCPUs (AMD EPYC 9755).", "single points in HSE06, then DD-PBE0, with the search for lower states, in our DFT code, 9 runs (111 atoms): 15 to 38 s each on one H100.", "the free atom in r²SCAN, in our DFT code (1 atoms): 520 s on 8 vCPUs (AMD EPYC).", "the free atom in r²SCAN+rVV10, in our DFT code (1 atoms): 533 s on 8 vCPUs (AMD EPYC).", "the free atom in PBEsol, in our DFT code (1 atoms): 472 s on 8 vCPUs (AMD EPYC).", "the free atom in HSE06, in our DFT code (1 atoms): 110 s on 8 vCPUs (AMD EPYC).", "the free atom in DD-PBE0, in our DFT code (1 atoms): 110 s on 8 vCPUs (AMD EPYC 9755).", "the guest's own crystal, relaxed in r²SCAN, in our DFT code (1 atoms): 16 s on 8 vCPUs (AMD EPYC).", "the guest's own crystal, relaxed in r²SCAN+rVV10, in our DFT code (1 atoms): 16 s on 8 vCPUs (AMD EPYC).", "the guest's own crystal, relaxed in PBEsol, in our DFT code (1 atoms): 12 s on 8 vCPUs (AMD EPYC)."]}